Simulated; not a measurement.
{"formula": "Pd8GaSb2", "space_group": "C2/m", "property": "optical response and colour of a metal", "method": {"name": "r²SCAN", "program": "dft", "known_error": "In our tests on 21 metals, its reflectance near 633 nm missed the measured one by 4 percentage points in the median, but by 19 to 28 in copper, TiN and AuAl₂, and in an earlier test by 38 in VN."}, "notes": ["The spectrum is that of independent particles, without local fields or spin–orbit coupling. The free electrons' damping isn't calculated, but taken as 0.1 eV. The transitions between bands are smeared by 0.1 eV, and their lifetimes, which would smooth peaks and dips, are left out.", "A reflectance is a flat surface's at normal incidence, and the colour is that of its mirror reflection in daylight. They and ε are means over polarisations. The film is free-standing and has that mean ε, and the sunlight is AM1.5G. The sphere is far smaller than the wavelength, and a value for a range is a mean over photon energy.", "The lowest plasmon is taken as the first energy at which ε₁ rises through zero with an ε₂ under 2, or under 5 if that zero is sharp. The strongest peak of energy loss can lie far higher. Over 8 eV ε₁ often grazes zero, so the plasmon can be many eV wide, and another zero could have counted. Its energy hasn't been tested against measurement."], "structure": {"cell": {"a": 14.265, "b": 4.268, "c": 6.418, "beta": 113.1}, "sites": [["Pd", "4i", 0.0893, 0, 0.4343], ["Pd", "4i", 0.1672, 0, 0.9377], ["Pd", "4i", 0.3156, 0, 0.7375], ["Pd", "4i", 0.474, 0, 0.1953], ["Ga", "2a", 0, 0, 0], ["Sb", "4i", 0.323, 0, 0.3297]], "relaxed_in": "r²SCAN", "starting_structure": "a calculated one from the Alexandria database"}, "values": {"unscreened_plasma_energy_of_free_electrons_eV": 4.52, "least_unscreened_plasma_energy_over_polarisations_eV": 3.72, "polarisation_of_plasmon_and_onset": "in the direction in which the crystal conducts best", "lowest_plasmon_eV": 13.13, "interband_onset_eV": null, "reflectance_percent": {"450 nm": 50, "550 nm": 57, "633 nm": 60, "650 nm": 60}, "permittivity_at_633_nm": {"ε1": -5.8, "ε2": 19}, "interband_ε2": {"0.5 eV": 84, "0.75 eV": 45, "1 eV": 26, "1.25 eV": 23, "1.5 eV": 21, "2 eV": 18, "3 eV": 9.8, "5 eV": 6.3}, "plasmonic_quality_−ε1/ε2_at_633_nm": 0.3, "colour_CIELAB": {"L*": 80, "a*": 0, "b*": 7, "C*": 7}, "sunlight_absorbed_by_an_opaque_piece_percent": 38, "daylight_through_a_10_nm_film_percent": 28, "width_of_hyperbolic_range_eV": 0.0, "absorption_of_a_small_sphere_in_water_um2_per_um3": {"400 to 700 nm": 21, "700 to 1350 nm": 5.8}, "mean_interband_ε2_from_800_to_2500_nm": 35}, "ground_state": {"method": "r²SCAN", "program": "dft", "energy_above_hull_meV_per_atom": 37, "magnetic_order": "none"}, "notes_on_the_results": {"notes": ["The free electrons' plasma energy is 4.52 eV (5.1 along b, 4.6 along c and 3.7 perpendicular to the bc plane). The plasmon is given for light polarised in the direction in which the crystal conducts best. That polarisation's ε₁ first rises through zero at 3.79 eV, but with an ε₂ of 7.4 that is too damped to count as a plasmon. The lowest zero that is sharp, or has little loss, is the plasmon at 13.13 eV.", "For light polarised in the direction in which the crystal conducts best, the ε₂ of the transitions between bands is already over 1 at 0.3 eV, the lowest energy that is looked at, so no onset is given. A clear window, in which it stays under 1 just above the plasmon, is looked for only where the plasmon lies under 5 eV.", "At 633 nm, depending on the polarisation, the reflectance runs from 58 to 63%, a contrast of 5 points.", "The absorption of a small sphere of it in water has no strong, clear peak between 0.5 and 5 eV, but rises to 63 μm² per μm³ by 5 eV. The sphere's plasmon needs ε₁ near −3.5 and a small ε₂.", "From 4.66 eV to 5.95 eV, ε₁ is negative for one polarisation and positive for another, and that is the widest of several such stretches. But to count as hyperbolic it has to be larger in size than ε₂ in both, and no such range is 0.05 eV wide. Within that stretch it comes nearest at 5.48 eV, where ε is −0.39 + 5.9i nearly perpendicular to the ab plane and 0.52 + 6.2i at 7° from a."]}, "run_times": {"this_property": ["r²SCAN single point with independent-particle optics (11 atoms, 360 k-points, 180-point k-mesh for the optics, 190 bands, k·p interpolation between the k-points): 1.9 min on 16 vCPUs (Intel Xeon)."]}}